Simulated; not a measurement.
{"formula": "Tl3Bi2NpTe6", "space_group": "C2/m", "property": "altermagnetism and spin splitting", "method": {"name": "r²SCAN+rVV10", "program": "dft", "known_error": "Its classing of a given order agreed with a second analysis for all 137 antiferromagnets in our tests, so it is as sure as the calculated order and structure."}, "notes": ["These values belong to the calculated collinear order, which may well not be the real one, and another order would have others.", "The values leave out spin–orbit coupling.", "The remaining notes are on the crystal's structure and ground state.", "A partly filled 5f shell has several states in r²SCAN, and a calculation can end in one that is up to 0.1 eV per atom above the lowest, with another gap and another ranking of the magnetic orders.", "The moments on neptunium are the spins alone, without the orbital moment, which opposes the spin and is usually as large or larger. The real moments on neptunium, and their order, may be quite different, or they may vanish.", "The ground state's band edges weren't searched for again with spin–orbit coupling, so its gap with that may be too wide. The ground state's two gaps alone don't show whether spin–orbit coupling has inverted the bands.", "With moments on an open 5f shell, the gap in r²SCAN+rVV10 was typically one to two thirds of HSE06's in our tests, both without spin–orbit coupling, which may narrow them.", "With spin–orbit coupling a gap in r²SCAN+rVV10 is usually too narrow, unless the bands are inverted, so it needn't be nearer the real one than the gap without.", "r²SCAN+rVV10 can choose the wrong magnetic order, or give one to a crystal that really has none."], "caution": "The crystal's structure or ground state is in some doubt; see the notes after the results.", "values": {"is_altermagnet": false, "largest_spin_moment_within_a_sphere_μB": 3.84}, "structure": {"cell": {"a": 7.819, "b": 13.542, "c": 8.391, "beta": 108.13}, "sites": [["Tl", "2a", 0, 0, 0], ["Tl", "4g", 0, 0.3345, 0], ["Bi", "4h", 0, 0.1663, 0.5], ["Np", "2d", 0, 0.5, 0.5], ["Te", "4i", 0.2396, 0, 0.7223], ["Te", "8j", 0.2423, 0.3328, 0.7246]], "relaxed_in": "r²SCAN+rVV10", "starting_structure": "a calculated one from the Alexandria database"}, "ground_state": {"method": "r²SCAN+rVV10", "program": "dft", "energy_above_hull_meV_per_atom": 8, "magnetic_order": "antiferromagnetic", "kind_of_order_is_decided_in_this_method": false}, "notes_on_the_results": {"notes": ["In the calculated order, spins are opposed in 2/3 of the Np–Np pairs at 7.82 Å and in none at 8.39 Å. The real crystal's pattern can be another.", "It isn't an altermagnet, since a translation takes one spin's atoms to the other's, which makes the two spins' bands the same at every k-point. None of the orders that were searched is one.", "The remaining notes are on the crystal's structure and ground state.", "Its orders lie further apart than couplings of spins could put them, mostly by their fillings of the 5f orbitals, so the order is in doubt."]}}